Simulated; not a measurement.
{"formula": "Fe2PdO", "space_group": "Cm", "property": "magnetic ground state among collinear orders", "method": {"name": "r²SCAN", "program": "dft", "known_error": "On metals of V to Ni other than oxides and halides in our tests, it told rightly whether a magnet has a net moment or is an antiferromagnet in 82 of 96, made strong magnets' net moments 14% too large on average, and gave moments to 13 of 22 that have no magnetic order. Its competing phases and elements may have used any of our builds. Put on one zero, their energies agreed within 0.13 meV per atom in nine of ten, but about one magnetic run in fifty ended in another state."}, "notes": ["The moments are spins alone, and a site's is that within a sphere whose radius is about 0.4 of its atom's shortest bond.", "A label such as Fe3 counts that element's sites, in the structure's order.", "Plain r²SCAN's moments in the antiferromagnetic metals that we tested were about right where the measured ones are large, but 1 to 2 μB too high where those are about 2 μB or less. Plain r²SCAN also gives moments, small or large, to many metals that have no magnetic order."], "values": {"magnetic_order": "antiferromagnetic", "kind_of_order_is_decided_in_this_method": true, "net_moment_μB_per_formula_unit": 0.0, "site_moments_μB": {"Fe3": [3.03, -3.03], "Fe2": [3.18, -3.18], "Fe1": [3.19, -3.19], "Pd1": [0.27, -0.27], "Pd2": [0.33, -0.33], "O2": [0.07, -0.07]}, "list_of_orders": [{"order": "the ground state's order (spins opposed in none of the Fe3–Fe3 pairs at 2.47 Å, none of the Fe1–Fe3 pairs at 2.85 Å, all of the Fe1–Fe2 pairs at 3.06 Å and none of the Fe2–Fe3 pairs at 3.17 Å)", "energy_meV_per_magnetic_atom": -49}, {"order": "spins opposed in none of the Fe3–Fe3 pairs at 2.47 Å, none of the Fe1–Fe3 pairs at 2.85 Å, none of the Fe1–Fe2 pairs at 3.06 Å and all of the Fe2–Fe3 pairs at 3.17 Å", "energy_meV_per_magnetic_atom": -21}, {"order": "spins opposed in none of the Fe3–Fe3 pairs at 2.47 Å, none of the Fe1–Fe3 pairs at 2.85 Å, all of the Fe1–Fe2 pairs at 3.06 Å and all of the Fe2–Fe3 pairs at 3.17 Å", "energy_meV_per_magnetic_atom": -8.3}, {"order": "parallel spins", "energy_meV_per_magnetic_atom": 0}, {"order": "spins opposed in all of the Fe3–Fe3 pairs at 2.47 Å, half of the Fe1–Fe3 pairs at 2.85 Å, all of the Fe1–Fe2 pairs at 3.06 Å and half of the Fe2–Fe3 pairs at 3.17 Å, with much smaller moments on Pd", "energy_meV_per_magnetic_atom": 83}]}, "structure": {"cell": {"a": 9.09, "b": 5.246, "c": 5.16, "beta": 122.25}, "sites": [["Fe", "2a", 0, 0, 0], ["Fe", "2a", 0.2282, 0, 0.701], ["Fe", "4b", 0.361, 0.2357, 0.4336], ["Pd", "2a", 0.5563, 0, 0.9861], ["Pd", "2a", 0.6737, 0, 0.5992], ["O", "2a", 0.236, 0, 0.0906], ["O", "2a", 0.9848, 0, 0.3524]], "relaxed_in": "r²SCAN", "starting_structure": "a calculated one from the Alexandria database"}, "ground_state": {"method": "r²SCAN", "program": "dft", "energy_above_hull_meV_per_atom": 306}, "notes_on_the_results": {"notes": ["By their coarse meshes of k-points, the list's energies can be several meV off. The list's structure is the one to which the ground state's order relaxed, which favours that order. Once they have relaxed too, others can lie far closer to it.", "The crystal's relaxation began in space group I-42d with 8 atoms in the primitive cell, and didn't keep that symmetry.", "Spins are parallel out to 2.85 Å, and opposed in all of the Fe1–Fe2 pairs at 3.06 Å and in all of the Fe1–Fe3 pairs at 3.08 Å. The spins form (001) layers 1.2 to 1.9 Å apart, three up and three down. In the usual tetragonal axes of the undistorted crystal, they are (101) layers.", "This is the lowest state found from 35 collinear starts. The list's distances and energies, per Fe, are from rougher runs with fewer k-points, on one structure close to the final one. With the two compared states relaxed and with the full k-points, this state lies 32 meV per Fe below parallel spins. The list leaves out further states.", "Parallel spins end 231 meV per Fe lower from a later start than from their first one, which may come from another structure, other moments or another filling of the orbitals."]}}